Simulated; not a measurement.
{"formula": "Ag2CuAsO4", "space_group": "P1", "property": "effective masses", "method": {"name": "r²SCAN without spin–orbit coupling or phonons, as the bare bands' conductivity masses, averaged over each edge's carriers at 300 K", "program": "The DFT code and BoltzTraP2 26.3.1"}, "notes": ["A carrier's mass is the harmonic mean over directions.", "The distance to the next band is the least at one k-point, among the states within 0.1 eV of the edge.", "Coordinates of k are in the reciprocal axes of the conventional cell.", "The remaining notes are on the crystal's structure and ground state.", "r²SCAN binds monovalent Cu in oxides too weakly against divalent Cu and the metal, by about 0.1 eV for each Cu atom in our test against measurement. So it makes Cu₂O unstable against CuO and Cu, though the real one is stable.", "r²SCAN puts Cu's and Ag's filled d levels too high, so such a compound's gap is typically 0.8 to 1.5 eV too narrow, and can close."], "caution": "Some of these results are doubtful; see the notes after them.", "values": {"electron_mass_mₑ": 0.93, "electron_masses_by_direction_mₑ": {"at 28° from the normal to the ac plane": 0.49, "at 23° from a": 1.2, "at 27° from c": 2.6}, "electron_density_of_states_mass_mₑ": 1.4, "effective_density_of_conduction_states_at_300_K_per_cm3": 4.2e+19, "conduction_bottom_at": "Γ", "distance_to_the_next_conduction_band_eV": 3.58, "hole_mass_mₑ": 3.5, "hole_masses_by_direction_mₑ": {"at 12° from the normal to the bc plane": 1.9, "at 33° from the normal to the ac plane": 4.0, "at 32° from c": 12}, "hole_density_of_states_mass_mₑ": 5.6, "effective_density_of_valence_states_at_300_K_per_cm3": 3.3e+20, "valence_top_at": "near k = (0.53, −0.32, 0.17)", "distance_to_the_next_valence_band_eV": 0.47}, "structure": {"cell": {"a": 4.998, "b": 5.058, "c": 5.294, "alpha": 63.7, "beta": 64.95, "gamma": 85.22}, "sites": [["Ag", "1a", 0, 0, 0], ["Ag", "1a", 0.1661, 0.7502, 0.5344], ["Cu", "1a", 0.3814, 0.6061, 0.9755], ["As", "1a", 0.7407, 0.3126, 0.4837], ["O", "1a", 0.0924, 0.2628, 0.2618], ["O", "1a", 0.5272, 0.9908, 0.6308], ["O", "1a", 0.6147, 0.5976, 0.2576], ["O", "1a", 0.753, 0.3794, 0.7667]], "relaxed_in": "r²SCAN", "starting_structure": "a calculated one from the Alexandria database"}, "ground_state": {"method": "r²SCAN", "program": "dft", "energy_above_hull_meV_per_atom": 71, "magnetic_order": "none"}, "notes_on_the_results": {"notes": ["The gap of these bands, 0.32 eV, is well under HSE06's with spin–orbit coupling, 1.08, so their edges may be other states than the real ones, or have other shapes."], "on_the_method": {"known_error": "We have no test on bands as narrow as its holes', whose masses depend strongly on the functional, and whose real carriers often hop as small polarons."}}, "run_times": {"this_property": ["r²SCAN single point with band energies, 5 runs (8 atoms, 216 k-points): from 11 s (bands at 260 k-points) to 15 s (bands at 253 k-points) on 16 vCPUs (AMD EPYC), summing to 63 s.", "r²SCAN single point with band energies (8 atoms, 216 k-points, bands at 1 k-point): 13 s on 4 vCPUs (AMD EPYC).", "BoltzTraP2, band interpolation and Boltzmann transport (8 atoms, 2 bands, 771 irreducible k-points): 22 s on 4 vCPUs (AMD EPYC).", "Together these used 19 vCPU-minutes."]}}